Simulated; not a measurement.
{"material": "amorphous SiO₂/largely crystalline HfO₂ with an oxide layer of 50% Tb and 50% Tm", "family": "dipole layers between amorphous silica and largely crystalline hafnia", "design": {"dopant": "Tb", "codopant": "Tm", "share": 50}, "added_cations_1e14_per_cm2": {"Tb": 3.63, "Tm": 3.63}, "method": "Learned potentials made this structure. NEP89 quenched the two films, and PET-MAD relaxed them, and then, with every mass set to 25 u, melted the middle of the stack at 5000 K, held it at 3200 K for 4.5 ps, cooled it to 1400 K in 9 ps and then to 100 K, and relaxed it. r²SCAN in our DFT code at 500 eV (PAW, Γ point, dipole correction) then relaxed it for up to 12 steps, towards 0.12 eV/Å. Atoms tagged 0 stayed where the potentials put them, and those tagged 2 moved as one body. The undoped stacks' and crystalline oxides' values were calculated beforehand in our DFT code, with the same PAW files. A threshold shift is the vacuum step of a blank, which is the same stack with a layer of HfO₂, less this stack's. The learned potential is poor for open 4f shells, so it melted Y in place of Tb, and only the DFT relaxation tells the two apart. There Tb is trivalent, with its 4f electrons held in the core, so their levels are left out of the gap. The learned potential is poor for open 4f shells, so it melted Lu in place of Tm, and only the DFT relaxation tells the two apart. There Tm is trivalent, with its 4f electrons held in the core, so their levels are left out of the gap.", "check_against_measurements": "This method missed its check: for six elements, differences between mean shifts were 0.32 V off, where 0.25 was allowed and predicting no change gives 0.44. That supports a large change's direction, and not its size. The other quantities are unchecked. No measured shift was compared for Tb. No measured shift was compared for Tm.", "limits": "There is no silicon channel, gate metal or fixed charge, and the layer was put at the interface by hand. The potentials have no explicit long-range electrostatics. PET-MAD's energies favour large dipoles more than r²SCAN's do, so it probably exaggerates differences between layers. The slab's free faces can set its gap. The melt's height is fixed by an assumed volume for each oxide, which the added thickness mostly repeats.", "note": "This is one small glass. Its step scatters from glass to glass by 0.6 to 1.2 V, depending on the layer, so only the mean of many is a prediction. A state's shares are as our DFT code divides it among the atoms, and another division would give other shares.", "caution": "Some of these results are doubtful; see the notes after them.", "zero_of_the_shifts": "The blank only adds HfO₂ to HfO₂, which should shift nothing, yet its vacuum step lies 0.26 ± 0.05 V from that of the stack with no layer, for an unknown cause. So the zero of these shifts is unsure by about that much, and those from the blank were mostly more negative than the measured ones.", "threshold_shift_of_all_cells_V": {"mean": -0.295, "standard_error": 0.077, "cells": 128, "mean_from_the_stack_with_no_layer": -0.03}, "r2SCAN": {"vacuum_step_hafnia_less_silica_eV": -0.764, "slab_gap_eV": 4.273, "highest_filled_state_shares": {"O": 0.96, "Si": 0.0, "Hf": 0.04, "Tm": 0.0, "Tb": 0.0}, "lowest_empty_state_shares": {"O": 0.51, "Si": 0.02, "Hf": 0.34, "Tm": 0.07, "Tb": 0.06}, "threshold_shift_V": -1.163, "largest_force_left_eV_per_angstrom": 0.071, "dopants": {"Tb": {"effective_coordination_number": 5.35, "oxygen_bond_angstrom": 2.268, "share_of_its_oxygens_on_Si": 0.79, "share_of_its_oxygens_on_Hf": 0.32}, "Tm": {"effective_coordination_number": 5.14, "oxygen_bond_angstrom": 2.205, "share_of_its_oxygens_on_Si": 0.47, "share_of_its_oxygens_on_Hf": 0.47}}, "Si_O_Si_bridges": 38, "oxygens_on_one_Si": 20, "O_O_bonds": 0}, "structure_from_the_learned_potentials": {"cell_angstrom": [10.5, 10.5, 29.0], "elements": "O O O O Si O O Si Si Si O O Si O O O O Si Si O O O O O Si Si O Si O O O O O Si Si Si O Si Si Si Si O O O O O O Si O O O O O O O O O O Si Si Si O O Si O O Si O O O Si O O O O O Hf O O Hf O O O O Hf O O O O O O O Hf O Hf O Hf O O Hf O O Hf Hf Hf Hf O Hf Hf O O Hf O O Hf O O O O O O Hf Hf O Hf O O O O O Hf Hf Hf O O Hf O Hf O O Hf O O O O Tm Tb O Tb O O O O Tm O O Tb O Tm O O O Tb Tm", "tags": "10110100000110001001000101100101011111111000110110010101111011101001000121111222212212211111221112221112111221121212212121112112121222221221122211111111111111111111", "positions_angstrom": [[1.785, 5.505, 10.432], [8.428, 9.501, 7.308], [1.232, 2.578, 9.517], [1.625, 1.806, 12.275], [6.46, 1.243, 5.831], [8.842, 8.361, 11.909], [7.334, 5.438, 5.548], [0.918, 10.482, 6.345], [5.293, 10.36, 8.076], [8.407, 6.592, 6.007], [3.147, 2.494, 5.914], [4.262, 7.51, 16.271], [9.075, 8.078, 10.373], [2.041, 4.934, 5.884], [6.105, 4.55, 7.798], [6.341, 0.931, 7.424], [5.313, 10.487, 9.642], [0.314, 2.493, 8.158], [7.405, 8.448, 8.003], [1.612, 0.139, 10.059], [0.814, 1.424, 7.068], [8.409, 8.034, 5.176], [5.873, 8.886, 7.615], [4.501, 5.354, 9.952], [0.693, 5.272, 6.752], [5.05, 10.226, 11.2], [4.412, 1.142, 11.776], [3.574, 0.929, 5.96], [9.287, 2.164, 8.551], [5.258, 2.865, 9.777], [3.861, 0.274, 7.435], [4.15, 3.836, 16.134], [2.281, 0.068, 5.447], [0.971, 9.405, 9.205], [2.982, 2.64, 16.301], [0.975, 2.164, 13.76], [6.681, 6.025, 12.856], [0.992, 6.587, 9.529], [8.686, 2.13, 10.075], [7.234, 6.168, 14.39], [1.08, 1.52, 10.767], [7.872, 6.982, 7.499], [10.147, 10.115, 5.397], [5.003, 0.852, 5.161], [4.111, 8.961, 11.283], [1.704, 8.039, 9.676], [0.218, 3.897, 7.417], [4.708, 2.681, 11.319], [3.28, 3.456, 11.262], [9.927, 5.966, 5.981], [1.153, 6.205, 7.98], [3.572, 1.178, 16.549], [7.592, 0.254, 5.171], [0.073, 0.927, 14.266], [3.555, 4.084, 7.925], [7.64, 1.002, 10.453], [2.158, 2.631, 14.882], [8.378, 3.608, 10.621], [4.047, 8.638, 15.033], [6.264, 4.364, 6.166], [3.21, 5.045, 11.0], [9.933, 9.326, 9.729], [9.93, 6.722, 9.997], [4.898, 4.13, 8.838], [9.97, 1.469, 11.022], [6.743, 2.852, 5.716], [3.355, 4.049, 6.299], [3.627, 5.788, 12.351], [0.94, 9.397, 7.549], [4.732, 4.597, 5.611], [8.635, 9.6, 5.698], [7.593, 8.232, 9.622], [4.404, 9.506, 22.023], [8.424, 7.766, 20.105], [8.196, 9.112, 17.789], [1.952, 5.903, 15.283], [9.401, 3.772, 18.492], [7.173, 0.76, 23.783], [1.875, 9.504, 21.817], [0.633, 2.507, 23.405], [7.173, 7.762, 23.795], [0.509, 4.637, 19.385], [7.173, 4.255, 23.789], [4.73, 4.26, 23.832], [7.076, 9.522, 19.638], [4.729, 7.754, 23.834], [4.408, 2.509, 22.018], [4.544, 7.67, 13.823], [5.595, 0.577, 19.754], [5.122, 2.635, 18.173], [2.915, 6.071, 18.095], [2.879, 1.134, 19.778], [5.878, 2.507, 23.412], [9.651, 9.506, 22.026], [6.246, 3.767, 16.691], [10.359, 2.109, 18.998], [6.649, 2.348, 19.791], [4.731, 0.759, 23.834], [7.124, 6.015, 21.834], [5.876, 9.506, 23.415], [6.186, 5.297, 15.312], [0.674, 7.618, 18.823], [4.059, 0.379, 18.327], [0.628, 6.007, 23.408], [1.559, 2.651, 19.697], [4.401, 7.651, 18.419], [8.309, 5.744, 18.197], [3.29, 7.757, 22.303], [5.872, 6.008, 23.415], [10.199, 7.042, 16.41], [7.371, 7.612, 15.086], [8.537, 7.758, 22.316], [6.303, 10.02, 12.252], [7.123, 9.508, 21.83], [4.089, 4.339, 18.614], [4.407, 6.009, 22.015], [9.985, 4.261, 23.836], [8.242, 4.16, 20.225], [1.926, 7.76, 23.781], [9.687, 3.635, 16.496], [9.653, 6.01, 22.022], [1.729, 6.25, 19.766], [9.319, 7.476, 18.172], [5.948, 7.674, 19.726], [3.293, 4.258, 22.3], [7.565, 2.911, 18.033], [3.103, 9.159, 18.073], [1.88, 2.509, 21.817], [3.296, 7.486, 20.181], [1.926, 4.254, 23.774], [6.931, 9.216, 16.118], [3.295, 0.757, 22.3], [8.541, 4.259, 22.315], [9.986, 0.758, 23.834], [9.656, 2.511, 22.022], [0.631, 9.504, 23.407], [8.072, 0.756, 20.14], [8.543, 0.758, 22.312], [1.926, 0.755, 23.771], [2.907, 4.298, 20.195], [6.908, 5.823, 19.747], [1.877, 6.013, 21.821], [9.984, 7.755, 23.839], [7.128, 2.513, 21.828], [5.541, 5.656, 18.047], [10.454, 5.138, 15.227], [5.196, 7.265, 11.815], [5.176, 9.831, 15.134], [8.555, 0.021, 12.17], [10.457, 3.44, 13.777], [5.672, 3.204, 12.499], [7.967, 1.944, 13.223], [2.37, 3.156, 17.76], [7.749, 3.962, 12.524], [7.786, 0.078, 15.071], [5.692, 9.443, 17.862], [3.937, 5.66, 14.629], [6.705, 2.477, 15.413], [8.946, 1.968, 15.14], [5.633, 4.221, 20.083], [2.5, 8.981, 15.108], [8.583, 5.287, 14.226], [5.95, 1.147, 13.865], [1.79, 7.635, 16.586]]}, "structure_after_r2SCAN": {"cell_angstrom": [10.5, 10.5, 29.0], "elements": "O O O O Si O O Si Si Si O O Si O O O O Si Si O O O O O Si Si O Si O O O O O Si Si Si O Si Si Si Si O O O O O O Si O O O O O O O O O O Si Si Si O O Si O O Si O O O Si O O O O O Hf O O Hf O O O O Hf O O O O O O O Hf O Hf O Hf O O Hf O O Hf Hf Hf Hf O Hf Hf O O Hf O O Hf O O O O O O Hf Hf O Hf O O O O O Hf Hf Hf O O Hf O Hf O O Hf O O O O Tm Tb O Tb O O O O Tm O O Tb O Tm O O O Tb Tm", "tags": "10110100000110001001000101100101011111111000110110010101111011101001000121111222212212211111221112221112111221121212212121112112121222221221122211111111111111111111", "positions_angstrom": [[1.734, 5.454, 10.403], [8.428, 9.501, 7.308], [1.231, 2.572, 9.508], [1.595, 1.757, 12.24], [6.46, 1.243, 5.831], [8.814, 8.268, 11.909], [7.334, 5.438, 5.548], [0.918, 10.482, 6.345], [5.293, 10.36, 8.076], [8.407, 6.592, 6.007], [3.147, 2.494, 5.914], [4.056, 7.378, 16.141], [9.051, 8.034, 10.369], [2.041, 4.934, 5.884], [6.105, 4.55, 7.798], [6.341, 0.931, 7.424], [5.305, 10.491, 9.632], [0.314, 2.493, 8.158], [7.405, 8.448, 8.003], [1.604, 0.122, 10.02], [0.814, 1.424, 7.068], [8.409, 8.034, 5.176], [5.873, 8.886, 7.615], [4.48, 5.338, 9.946], [0.693, 5.272, 6.752], [5.014, 10.166, 11.168], [4.378, 1.094, 11.736], [3.574, 0.929, 5.96], [9.287, 2.164, 8.551], [5.253, 2.844, 9.748], [3.861, 0.274, 7.435], [3.956, 3.663, 15.989], [2.281, 0.068, 5.447], [0.951, 9.377, 9.201], [2.768, 2.491, 16.179], [0.76, 2.058, 13.628], [6.596, 5.93, 12.824], [0.964, 6.569, 9.523], [8.658, 2.072, 10.053], [7.115, 6.065, 14.36], [1.06, 1.491, 10.725], [7.872, 6.982, 7.499], [10.147, 10.115, 5.397], [5.003, 0.852, 5.161], [4.059, 8.917, 11.206], [1.679, 8.014, 9.683], [0.218, 3.897, 7.417], [4.676, 2.637, 11.276], [3.243, 3.401, 11.193], [9.927, 5.966, 5.981], [1.153, 6.205, 7.98], [3.346, 1.019, 16.382], [7.592, 0.254, 5.171], [-0.163, 0.793, 14.026], [3.555, 4.084, 7.925], [7.654, 0.903, 10.4], [1.841, 2.54, 14.831], [8.313, 3.534, 10.611], [3.873, 8.532, 14.917], [6.264, 4.364, 6.166], [3.16, 4.989, 10.954], [9.919, 9.293, 9.748], [9.899, 6.688, 9.962], [4.898, 4.13, 8.838], [9.958, 1.445, 10.991], [6.743, 2.852, 5.716], [3.355, 4.049, 6.299], [3.548, 5.739, 12.298], [0.94, 9.397, 7.549], [4.732, 4.597, 5.611], [8.635, 9.6, 5.698], [7.577, 8.219, 9.615], [4.07, 9.269, 21.884], [8.11, 7.471, 19.959], [7.959, 8.907, 17.703], [1.811, 5.812, 15.162], [9.148, 3.559, 18.375], [6.839, 0.522, 23.643], [1.541, 9.267, 21.678], [0.299, 2.269, 23.266], [6.838, 7.525, 23.655], [0.236, 4.418, 19.255], [6.838, 4.018, 23.65], [4.395, 4.023, 23.692], [6.793, 9.315, 19.514], [4.395, 7.517, 23.695], [4.074, 2.271, 21.879], [4.45, 7.599, 13.724], [5.313, 0.378, 19.62], [4.877, 2.441, 18.046], [2.648, 5.89, 17.955], [2.605, 0.912, 19.613], [5.544, 2.27, 23.272], [9.317, 9.268, 21.886], [6.039, 3.656, 16.61], [10.102, 1.884, 18.838], [6.375, 2.146, 19.646], [4.397, 0.521, 23.695], [6.79, 5.778, 21.694], [5.542, 9.269, 23.276], [6.046, 5.223, 15.28], [0.374, 7.421, 18.739], [3.81, 0.201, 18.176], [0.293, 5.77, 23.268], [1.294, 2.424, 19.556], [4.125, 7.46, 18.319], [8.022, 5.51, 18.022], [2.956, 7.519, 22.163], [5.538, 5.77, 23.276], [10.009, 6.829, 16.306], [7.254, 7.514, 15.043], [8.203, 7.521, 22.177], [6.253, 9.934, 12.218], [6.788, 9.271, 21.69], [3.833, 4.147, 18.507], [4.072, 5.771, 21.876], [9.651, 4.023, 23.697], [7.948, 3.936, 20.078], [1.592, 7.522, 23.642], [9.54, 3.462, 16.403], [9.319, 5.773, 21.882], [1.443, 6.036, 19.622], [9.055, 7.244, 18.022], [5.647, 7.486, 19.628], [2.958, 4.02, 22.16], [7.331, 2.674, 17.884], [2.843, 8.981, 17.92], [1.545, 2.272, 21.678], [2.993, 7.28, 20.046], [1.592, 4.016, 23.635], [6.706, 9.08, 16.052], [2.96, 0.52, 22.161], [8.206, 4.021, 22.175], [9.652, 0.521, 23.695], [9.321, 2.273, 21.883], [0.297, 9.267, 23.267], [7.786, 0.536, 20.008], [8.209, 0.52, 22.172], [1.592, 0.517, 23.631], [2.621, 4.074, 20.059], [6.646, 5.649, 19.611], [1.542, 5.776, 21.682], [9.65, 7.518, 23.699], [6.794, 2.275, 21.688], [5.269, 5.495, 17.94], [10.364, 4.956, 15.131], [5.167, 7.195, 11.728], [4.986, 9.733, 15.06], [8.57, -0.046, 12.156], [10.223, 3.319, 13.601], [5.608, 3.161, 12.468], [7.832, 1.804, 13.182], [2.147, 2.977, 17.634], [7.728, 3.847, 12.54], [7.587, -0.012, 15.104], [5.439, 9.253, 17.759], [3.822, 5.572, 14.543], [6.592, 2.475, 15.267], [8.761, 1.809, 15.128], [5.356, 4.022, 19.946], [2.322, 8.857, 14.958], [8.463, 5.191, 14.235], [5.806, 1.054, 13.803], [1.58, 7.53, 16.457]]}, "notes_on_the_results": {"known_limit": "Where our DFT code holds a lanthanide's 4f shell in the core, it uses pslibrary's PAW files with an added f projector. That projector was set by agreement with VASP, so a repeat in VASP isn't wholly independent. "}, "run_times": ["melt and quench of 2 cells with the learned potential PET-MAD, 64 runs (164 atoms): 1,967 to 5,433 s each on 4 vCPUs (AMD EPYC, Intel Xeon).", "r²SCAN relaxation in our DFT code, 128 runs (164 atoms): 155 to 978 s each on 16 vCPUs (AMD EPYC, Intel Xeon).", "HSE06 single point in our DFT code, 4 runs (164 atoms): 608 to 1,750 s each on 16 vCPUs (AMD EPYC, Intel Xeon)."]}